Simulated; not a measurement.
{"material": "amorphous ZrO₂ on monolayer WSe₂", "family": "amorphous insulators on monolayer channels", "design": {"channel": "WSe2", "host": "Zr", "guest": null, "share": 0.2, "nitrogen": 0}, "what": "one periodic stack of amorphous ZrO₂ and monolayer WSe₂, with two interfaces", "formula": "W12Zr39H8O82Se24", "method": "A stack is periodic, with one perfect trigonal prismatic sheet of 12 formula units between the two faces of a film of the insulator. The film was melted and quenched alone by the learned potential PET-MAD, with every mass set to 25 u, and four hydrogens on each face, which extra anions balance (two H₂O in an oxide). Restraints kept it within 21 Å, the anions apart, and each hydrogen on an anion near its face. That potential, with D3's dispersion, laid the sheet on the film and set the stack's height. Then r²SCAN+rVV10 relaxed its atoms for up to about eight steps at Γ, and r²SCAN at one other k-point lined up the sheet and the film's middle by the potentials at their atoms. The insulator's edges are medians over 6 cells of the glass alone, which PET-MAD quenched and r²SCAN relaxed. They are from PBE0 with 1/ε∞ of exact exchange, in one snapshot of PET-MAD's zero-point and 300 K vibrations. The sheet is cut from the 2H crystal, as r²SCAN+rVV10 relaxes that. Its edges are the free sheet's in HSE06, each moved as spin–orbit coupling moves r²SCAN's. The code is our DFT code, but for the crystal, the spin–orbit shifts and the glass's ε∞, which are VASP's.", "check_against_measurements": {"summary": "This method failed its check, against 20 barriers for holes by photoemission on MoS₂ and WS₂ of one or more layers. A change of insulator was 1.31 eV off (root mean square), where 0.5 was allowed and predicting no change gives 1.28. The values were 1.0 eV off, and the worst, one each of TiO₂ and ZnO, 2.5 eV. Three changes of channel on silica were 0.95 eV off, against 0.57. Six conduction edges by internal photoemission were from 0.4 eV too low to 1.4 eV too high. These figures are from before hydrogen was tethered to the anions in the melt. The channel's gap, which the barrier for electrons subtracts, is unchecked, as are the density, the permittivity and the bonds.", "properties": {}}, "caveats": ["The barriers rest on the dipoles of the film's faces, which the potential and the assumed amount of hydrogen set, and the standard errors leave that out. The potential feels no long-range field, and nothing keeps a film unpolarised. So a stack's barriers are for the film's middle, between faces whose own can differ by 2 eV. An insulator that is grown on a sheet may meet it quite differently, and its screening of the sheet's gap isn't included.", "A stack has a gap if r²SCAN gives it over 0.3 eV at its one k-point. The others are averaged in, and the mean is unsound if they are the majority.", "By our own rule, a cell is partly crystallised if its cations' strongest Bragg peak is over half a perfect crystal's. Glassy ones have 0.15 to 0.4 of it, and some lie between.", "The hybrid's gaps of these glasses can miss those of real films by about 2 eV either way. Silica's is 9.9 eV against a measured 8.9 (Afanas'ev and Stesmans, 2000).", "The quick quench leaves defects in some films, such as molecules of water, or silicon with under four anions."], "this_stack": {"electron_barrier_ev": 1.06, "hole_barrier_ev": 2.625, "r2scan_gap_at_one_k_point_ev": 2.289}, "mean_of_all_stacks": {"electron_barrier_ev": 1.111, "hole_barrier_ev": 2.574, "percent_with_a_gap": 100.0}, "partly_crystallised": false, "strongest_bragg_peak_of_the_cations": 0.359, "closest_pair_across_without_hydrogen": {"atoms": "Se–O", "angstrom": 2.9}, "hydrogens_on_no_anion": 0, "quench_ps": 13.8, "structure_from_learned_potential": {"lattice_angstrom": [[11.424, 0.0, 0.0], [-5.712, 9.894, 0.0], [0.0, 0.0, 24.993]], "sites_fractional": [["W", 0.2003, 0.6785, 0.0639], ["Se", 0.8648, 0.3438, 0.9985], ["Se", 0.8655, 0.3459, 0.1305], ["W", 0.3658, 0.0115, 0.0651], ["Se", 0.0323, 0.6787, 0.9977], ["Se", 0.0344, 0.6786, 0.1295], ["W", 0.198, 0.1781, 0.0655], ["Se", 0.8646, 0.8444, 0.0009], ["Se", 0.8658, 0.8437, 0.1319], ["W", 0.3648, 0.5114, 0.0655], ["Se", 0.031, 0.1765, 0.9988], ["Se", 0.0319, 0.1787, 0.1322], ["W", 0.5316, 0.8444, 0.0657], ["Se", 0.199, 0.5103, 0.9979], ["Se", 0.1977, 0.5118, 0.1315], ["W", 0.5312, 0.3443, 0.0653], ["Se", 0.199, 0.012, 0.9985], ["Se", 0.1992, 0.0114, 0.1315], ["W", 0.6967, 0.6765, 0.0661], ["Se", 0.3646, 0.3446, 0.9989], ["Se", 0.3648, 0.3446, 0.132], ["W", 0.865, 0.0122, 0.0661], ["Se", 0.532, 0.6779, 0.9991], ["Se", 0.5309, 0.6773, 0.1329], ["W", 0.6976, 0.177, 0.0653], ["Se", 0.3671, 0.8457, 0.998], ["Se", 0.3643, 0.8442, 0.1317], ["W", 0.8653, 0.512, 0.0644], ["Se", 0.532, 0.1781, 0.9986], ["Se", 0.5317, 0.178, 0.132], ["W", 0.0337, 0.8453, 0.065], ["Se", 0.6976, 0.5117, 0.9987], ["Se", 0.699, 0.5104, 0.1315], ["W", 0.0324, 0.3442, 0.0649], ["Se", 0.6987, 0.0106, 0.9991], ["Se", 0.6979, 0.0114, 0.1323], ["Zr", 0.3174, 0.6185, 0.6412], ["O", 0.516, 0.7393, 0.3295], ["Zr", 0.736, 0.7345, 0.6441], ["Zr", 0.5358, 0.6624, 0.7398], ["O", 0.1025, 0.0168, 0.5736], ["O", 0.1992, 0.4107, 0.7622], ["O", 0.3234, 0.3871, 0.5191], ["O", 0.7383, 0.7954, 0.4615], ["O", 0.643, 0.3927, 0.4382], ["Zr", 0.5847, 0.783, 0.5099], ["Zr", 0.1452, 0.1895, 0.5306], ["O", 0.6261, 0.5813, 0.3805], ["O", 0.0589, 0.1889, 0.7078], ["O", 0.8694, 0.6857, 0.5218], ["O", 0.8081, 0.0904, 0.7665], ["Zr", 0.6053, 0.4271, 0.7084], ["O", 0.7262, 0.7688, 0.2754], ["Zr", 0.4461, 0.446, 0.5953], ["O", 0.4985, 0.6073, 0.6499], ["O", 0.6906, 0.079, 0.3081], ["O", 0.7005, 0.6336, 0.7186], ["Zr", 0.0287, 0.914, 0.3283], ["Zr", 0.553, 0.3587, 0.3609], ["Zr", 0.0653, 0.6861, 0.6543], ["Zr", 0.0021, 0.2551, 0.7775], ["O", 0.4158, 0.6732, 0.5601], ["O", 0.6434, 0.9362, 0.3965], ["Zr", 0.5987, 0.0924, 0.5069], ["O", 0.8951, 0.6932, 0.6301], ["O", 0.1313, 0.5405, 0.674], ["O", 0.247, 0.6908, 0.3523], ["O", 0.2472, 0.1417, 0.7259], ["Zr", 0.2901, 0.7591, 0.5337], ["O", 0.7095, 0.3676, 0.6588], ["O", 0.9542, 0.9109, 0.7611], ["Zr", 0.2373, 0.3075, 0.3566], ["O", 0.1137, 0.8634, 0.4404], ["O", 0.8677, 0.9228, 0.3674], ["O", 0.2497, 0.7234, 0.813], ["O", 0.5821, 0.512, 0.5136], ["O", 0.7259, 0.9988, 0.5097], ["O", 0.8787, 0.4214, 0.5052], ["O", 0.6447, 0.8273, 0.6878], ["Zr", 0.8368, 0.0168, 0.4359], ["O", 0.4732, 0.8789, 0.4938], ["O", 0.1897, 0.8636, 0.5425], ["O", 0.5462, 0.2703, 0.7582], ["O", 0.4335, 0.0972, 0.6625], ["O", 0.2197, 0.4316, 0.404], ["Zr", 0.1465, 0.5735, 0.7567], ["O", 0.3656, 0.6696, 0.721], ["O", 0.6934, 0.0722, 0.6549], ["Zr", 0.9239, 0.2402, 0.3106], ["O", 0.889, 0.9484, 0.647], ["O", 0.1115, 0.3001, 0.2992], ["O", 0.3487, 0.2223, 0.5711], ["Zr", 0.2834, 0.0213, 0.5995], ["O", 0.9555, 0.7063, 0.3308], ["Zr", 0.397, 0.0912, 0.7414], ["O", 0.7003, 0.8231, 0.578], ["O", 0.6181, 0.3058, 0.5513], ["O", 0.7154, 0.1847, 0.4404], ["O", 0.4121, 0.4057, 0.3151], ["Zr", 0.6391, 0.9732, 0.7296], ["Zr", 0.2532, 0.4976, 0.478], ["O", 0.2387, 0.9391, 0.7954], ["O", 0.6361, 0.8287, 0.7896], ["Zr", 0.0307, 0.8771, 0.509], ["O", 0.4152, 0.9433, 0.3955], ["O", 0.9079, 0.5953, 0.2287], ["Zr", 0.855, 0.5132, 0.3011], ["O", 0.9129, 0.1812, 0.3861], ["O", 0.2395, 0.1248, 0.4784], ["O", 0.2638, 0.4095, 0.6328], ["Zr", 0.715, 0.9117, 0.319], ["O", 0.2255, 0.678, 0.4563], ["O", 0.1538, 0.9138, 0.6615], ["O", 0.6655, 0.4812, 0.294], ["O", 0.8888, 0.3677, 0.2609], ["O", 0.4645, 0.0346, 0.5699], ["O", 0.989, 0.1324, 0.8362], ["O", 0.9492, 0.5049, 0.603], ["O", 0.8234, 0.8328, 0.8749], ["O", 0.4804, 0.9774, 0.755], ["O", 0.3893, 0.2988, 0.4126], ["O", 0.9886, 0.1911, 0.5838], ["Zr", 0.0997, 0.7035, 0.3868], ["O", 0.1578, 0.1011, 0.3657], ["Zr", 0.5752, 0.6036, 0.3073], ["Zr", 0.9802, 0.3683, 0.5555], ["O", 0.7193, 0.3208, 0.3525], ["O", 0.4627, 0.1277, 0.4648], ["Zr", 0.0485, 0.0037, 0.6965], ["O", 0.9812, 0.0245, 0.486], ["O", 0.975, 0.4856, 0.3638], ["O", 0.0475, 0.9661, 0.2518], ["O", 0.1895, 0.8991, 0.3478], ["O", 0.2653, 0.7626, 0.6178], ["O", 0.4407, 0.341, 0.6623], ["O", 0.4535, 0.4602, 0.7508], ["O", 0.7602, 0.1912, 0.567], ["Zr", 0.6168, 0.193, 0.622], ["Zr", 0.8457, 0.9461, 0.8141], ["Zr", 0.7938, 0.5152, 0.5724], ["O", 0.98, 0.4137, 0.7859], ["O", 0.4487, 0.6499, 0.4518], ["Zr", 0.8344, 0.3998, 0.4256], ["Zr", 0.2922, 0.0517, 0.4075], ["O", 0.071, 0.3145, 0.4951], ["O", 0.8848, 0.5985, 0.4265], ["Zr", 0.4571, 0.2942, 0.4925], ["Zr", 0.5984, 0.1012, 0.3719], ["Zr", 0.411, 0.7649, 0.3958], ["O", 0.4547, 0.1565, 0.35], ["Zr", 0.7221, 0.6107, 0.4537], ["O", 0.8797, 0.0644, 0.269], ["O", 0.0537, 0.6763, 0.7304], ["Zr", 0.8033, 0.0344, 0.5965], ["O", 0.6501, 0.5373, 0.6127], ["Zr", 0.2728, 0.3302, 0.7085], ["O", 0.1654, 0.5437, 0.5462], ["H", 0.1198, 0.9884, 0.2267], ["H", 0.8991, 0.3766, 0.2223], ["H", 0.9094, 0.68, 0.2257], ["H", 0.9491, 0.048, 0.2538], ["H", 0.2389, 0.8499, 0.803], ["H", 0.3469, 0.7692, 0.8129], ["H", 0.8351, 0.8174, 0.9118], ["H", 0.1452, 0.9169, 0.7945]]}, "structure_after_r2scan": {"lattice_angstrom": [[11.424, 0.0, 0.0], [-5.712, 9.894, 0.0], [0.0, 0.0, 24.993]], "sites_fractional": [["W", 0.2246, 0.6912, 0.0624], ["Se", 0.8905, 0.3578, 0.9966], ["Se", 0.8911, 0.3591, 0.1289], ["W", 0.3912, 0.0249, 0.0633], ["Se", 0.0576, 0.6919, 0.9957], ["Se", 0.0599, 0.6919, 0.1291], ["W", 0.2232, 0.1911, 0.0636], ["Se", 0.8907, 0.8579, 0.9984], ["Se", 0.8904, 0.8569, 0.1305], ["W", 0.3903, 0.5245, 0.0633], ["Se", 0.0566, 0.1903, 0.9965], ["Se", 0.0573, 0.1918, 0.1308], ["W", 0.5577, 0.858, 0.0636], ["Se", 0.2241, 0.5237, 0.9959], ["Se", 0.2238, 0.525, 0.1299], ["W", 0.5573, 0.3576, 0.0632], ["Se", 0.2242, 0.0251, 0.9966], ["Se", 0.2245, 0.0247, 0.1301], ["W", 0.7226, 0.6897, 0.0638], ["Se", 0.3899, 0.3574, 0.9966], ["Se", 0.3908, 0.358, 0.1302], ["W", 0.8904, 0.0253, 0.0641], ["Se", 0.5573, 0.6912, 0.9967], ["Se", 0.5564, 0.6905, 0.1306], ["W", 0.7231, 0.1903, 0.0633], ["Se", 0.392, 0.8587, 0.9962], ["Se", 0.3901, 0.8573, 0.1299], ["W", 0.8909, 0.5262, 0.0629], ["Se", 0.5574, 0.191, 0.9963], ["Se", 0.5573, 0.1913, 0.1303], ["W", 0.0586, 0.8579, 0.0634], ["Se", 0.7234, 0.5248, 0.9962], ["Se", 0.7235, 0.5235, 0.1302], ["W", 0.0582, 0.3577, 0.0631], ["Se", 0.7243, 0.0243, 0.9966], ["Se", 0.7234, 0.0246, 0.1308], ["Zr", 0.3049, 0.6103, 0.641], ["O", 0.5119, 0.7353, 0.3286], ["Zr", 0.7252, 0.7309, 0.6453], ["Zr", 0.5224, 0.6575, 0.7403], ["O", 0.0973, 0.0178, 0.577], ["O", 0.1887, 0.4048, 0.7613], ["O", 0.3182, 0.3826, 0.5178], ["O", 0.7325, 0.7927, 0.4623], ["O", 0.6387, 0.3902, 0.4387], ["Zr", 0.5761, 0.7754, 0.5103], ["Zr", 0.1393, 0.1886, 0.5321], ["O", 0.6195, 0.5774, 0.3804], ["O", 0.0496, 0.1846, 0.7065], ["O", 0.8647, 0.6837, 0.5219], ["O", 0.8012, 0.0847, 0.7651], ["Zr", 0.5916, 0.4207, 0.7115], ["O", 0.7277, 0.7661, 0.278], ["Zr", 0.4378, 0.4453, 0.5943], ["O", 0.4841, 0.6007, 0.6519], ["O", 0.6862, 0.0744, 0.3083], ["O", 0.6869, 0.6284, 0.7191], ["Zr", 0.0231, 0.9102, 0.3289], ["Zr", 0.5487, 0.3544, 0.3611], ["Zr", 0.0575, 0.6836, 0.6547], ["Zr", 0.9935, 0.2495, 0.7773], ["O", 0.4022, 0.6521, 0.5576], ["O", 0.6385, 0.9321, 0.3968], ["Zr", 0.5904, 0.0864, 0.5076], ["O", 0.888, 0.6928, 0.6314], ["O", 0.1201, 0.5343, 0.6741], ["O", 0.2388, 0.6858, 0.352], ["O", 0.2381, 0.1376, 0.7229], ["Zr", 0.2778, 0.7534, 0.5343], ["O", 0.6991, 0.3689, 0.6603], ["O", 0.9458, 0.9065, 0.7588], ["Zr", 0.2345, 0.3043, 0.3577], ["O", 0.1072, 0.8594, 0.443], ["O", 0.8643, 0.9193, 0.3692], ["O", 0.2395, 0.717, 0.814], ["O", 0.5751, 0.5141, 0.5116], ["O", 0.7191, 0.9946, 0.5096], ["O", 0.8713, 0.4178, 0.5057], ["O", 0.6316, 0.823, 0.6882], ["Zr", 0.8305, 0.0116, 0.4373], ["O", 0.4651, 0.874, 0.4999], ["O", 0.1833, 0.8622, 0.5449], ["O", 0.5293, 0.2626, 0.7607], ["O", 0.4269, 0.0965, 0.6639], ["O", 0.2196, 0.4293, 0.406], ["Zr", 0.1377, 0.5683, 0.7572], ["O", 0.3528, 0.6645, 0.7213], ["O", 0.683, 0.0702, 0.6558], ["Zr", 0.9192, 0.2367, 0.3116], ["O", 0.8759, 0.9434, 0.6467], ["O", 0.1067, 0.2963, 0.3013], ["O", 0.3439, 0.2231, 0.5719], ["Zr", 0.2789, 0.0229, 0.6011], ["O", 0.9513, 0.7032, 0.3312], ["Zr", 0.3833, 0.083, 0.7426], ["O", 0.6846, 0.8185, 0.5798], ["O", 0.6131, 0.3128, 0.5534], ["O", 0.7057, 0.1802, 0.4411], ["O", 0.4086, 0.4002, 0.3157], ["Zr", 0.6287, 0.9695, 0.7301], ["Zr", 0.2491, 0.4971, 0.4799], ["O", 0.2205, 0.9309, 0.7956], ["O", 0.6265, 0.8255, 0.7895], ["Zr", 0.025, 0.8759, 0.511], ["O", 0.4116, 0.9388, 0.3978], ["O", 0.9153, 0.5921, 0.2291], ["Zr", 0.8528, 0.5101, 0.3009], ["O", 0.9041, 0.1758, 0.3873], ["O", 0.2312, 0.1212, 0.4799], ["O", 0.2511, 0.402, 0.6306], ["Zr", 0.7122, 0.908, 0.3199], ["O", 0.2183, 0.6742, 0.4567], ["O", 0.1486, 0.9088, 0.6625], ["O", 0.6629, 0.4778, 0.2948], ["O", 0.8811, 0.3601, 0.2612], ["O", 0.4592, 0.0416, 0.5709], ["O", 0.98, 0.1254, 0.8355], ["O", 0.9385, 0.5004, 0.6041], ["O", 0.8179, 0.8246, 0.8728], ["O", 0.469, 0.9723, 0.7566], ["O", 0.3844, 0.2944, 0.4132], ["O", 0.9765, 0.1866, 0.5839], ["Zr", 0.0934, 0.7002, 0.3884], ["O", 0.1548, 0.0979, 0.3663], ["Zr", 0.5722, 0.5993, 0.3067], ["Zr", 0.9714, 0.3653, 0.5568], ["O", 0.7143, 0.3158, 0.3526], ["O", 0.4554, 0.1253, 0.4667], ["Zr", 0.0391, 0.9993, 0.6941], ["O", 0.9745, 0.0218, 0.4884], ["O", 0.9684, 0.4802, 0.3643], ["O", 0.048, 0.9638, 0.2526], ["O", 0.183, 0.8946, 0.3506], ["O", 0.2613, 0.7588, 0.6181], ["O", 0.4335, 0.3415, 0.6621], ["O", 0.4402, 0.4552, 0.7513], ["O", 0.7482, 0.1875, 0.5671], ["Zr", 0.6096, 0.1941, 0.6229], ["Zr", 0.8371, 0.9396, 0.8132], ["Zr", 0.7852, 0.5144, 0.5731], ["O", 0.9719, 0.4084, 0.7869], ["O", 0.4433, 0.6497, 0.4504], ["Zr", 0.8274, 0.3946, 0.4264], ["Zr", 0.2867, 0.048, 0.4093], ["O", 0.0669, 0.3147, 0.4969], ["O", 0.8801, 0.5945, 0.4266], ["Zr", 0.4515, 0.2938, 0.4927], ["Zr", 0.5937, 0.0966, 0.3718], ["Zr", 0.4043, 0.7585, 0.3934], ["O", 0.4494, 0.1516, 0.3516], ["Zr", 0.7175, 0.6087, 0.453], ["O", 0.8788, 0.0597, 0.2715], ["O", 0.0485, 0.6744, 0.7308], ["Zr", 0.7914, 0.0303, 0.5967], ["O", 0.6416, 0.5414, 0.6105], ["Zr", 0.2628, 0.3259, 0.7068], ["O", 0.155, 0.5422, 0.5477], ["H", 0.1247, 0.9921, 0.2293], ["H", 0.906, 0.3802, 0.2238], ["H", 0.9277, 0.6815, 0.2246], ["H", 0.9482, 0.0445, 0.2552], ["H", 0.222, 0.8434, 0.8037], ["H", 0.3369, 0.7682, 0.813], ["H", 0.8321, 0.8048, 0.9087], ["H", 0.1262, 0.9056, 0.792]]}, "definitions": "The barrier for holes is the channel's valence edge less the insulator's, and that for electrons is the insulator's conduction edge less the channel's. By our own rule, the glass's valence edge passes over one filled level for every 20 anions, which in oxides usually puts it 0.2 to 0.7 eV under the highest, and with nitrogen can put it further. Its conduction edge passes over up to as many empty levels that are spread over fewer than ten atoms.", "run_times": ["r²SCAN and HSE06 on the channel in our DFT code, 2 runs (3 to 12 atoms): 24 to 45 s each on 16 vCPUs (AMD EPYC, Intel Xeon).", "melt, quench and vibrations of the glass with PET-MAD, 6 runs (99 atoms): 888 to 1,535 s each on 4 vCPUs (AMD EPYC, Intel Xeon).", "r²SCAN relaxation of the glass in our DFT code, 6 runs (99 atoms): 70 to 394 s each on 16 vCPUs (AMD EPYC, Intel Xeon).", "levels of the glass in our DFT code, once with HSE06 and twice with dielectric-dependent PBE0, 6 runs (99 atoms): 195 to 486 s each on 16 vCPUs (AMD EPYC, Intel Xeon).", "melt and quench of the film with PET-MAD, 16 runs (129 atoms): 1,413 to 2,103 s each on 4 vCPUs (AMD EPYC).", "relaxation of the sheet on the film with PET-MAD and D3, 16 runs (165 atoms): 220 to 717 s each on 4 vCPUs (AMD EPYC, Intel Xeon).", "r²SCAN+rVV10 relaxation of the stack in our DFT code, 16 runs (165 atoms): 67 to 213 s each on 16 vCPUs (AMD EPYC, Intel Xeon)."]}